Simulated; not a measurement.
{"formula": "YIn", "space_group": "Cmcm", "property": "electric field gradients and quadrupole couplings", "method": {"name": "r²SCAN", "program": "dft", "known_error": "In our tests on 74 crystals, none a known magnet or with a U, 83 quadrupole couplings lay typically 10% from the measured ones, but small ones can be far off, and in four salts with nearly degenerate d orbitals Fe's Mössbauer splittings were mostly 1.6 to 3 times too large."}, "notes": ["The gradients are for atoms at rest. Vzz is the tensor's principal value of largest size. A coupling is the size of eQVzz/h, for the isotope's tabulated quadrupole moment Q (Stone, IAEA, INDC(NDS)-0833, 2021).", "Spin–orbit coupling is left out, which can move the gradients at and beside In. In our tests it moved some heavy elements' by next to nothing, and Bi's in Bi₂Se₃ by over half.", "The gradients are those of the magnetic state, whose order, uneven filling of the orbitals or slight distortion can give a site a gradient or an asymmetry that the structure's symmetry forbids. Where it makes a site's atoms differ, the largest is given. An NQR line leaves out the hyperfine field of that order, which would split it."], "caution": "Some of these results are doubtful; see the notes after them.", "values": {"sites": {"Y": {"Vzz_1e21_V_per_m2": 1.64, "asymmetry": 0.15}, "In": {"Vzz_1e21_V_per_m2": -6.23, "asymmetry": 0.89, "Vzz_axis": "along a", "isotope": "115In", "quadrupole_coupling_size_MHz": 116, "highest_NQR_line_MHz": 18.1}}}, "structure": {"cell": {"a": 4.546, "b": 11.43, "c": 4.36}, "sites": [["Y", "4c", 0, 0.137, 0.25], ["In", "4c", 0, 0.4163, 0.25]], "relaxed_in": "r²SCAN", "starting_structure": "a calculated one from the Alexandria database"}, "ground_state": {"method": "r²SCAN", "program": "dft", "energy_above_hull_meV_per_atom": 0, "magnetic_order": "ferromagnetic", "kind_of_order_is_decided_in_this_method": false}, "notes_on_the_results": {"notes": ["By Löwdin's projections, In's p orbital along the axis of Vzz holds 0.97 electrons, and the two across it 0.82 each on average. These counts move charge from anions to cations, so they compare only between sites with like neighbours, and to about 0.03 electron. In our tests an imbalance of under 0.2 electron followed the gradient poorly.", "At Y, a coarser mesh of k-points may change the gradient by up to a quarter, or by 0.04 × 10²¹ V/m² where it is small.", "Where the asymmetry is near 1, Vzz's sign and axis say little.", "The remaining notes are on the crystal's structure and ground state.", "The magnetic order is undecided, since the lowest states are too close to rank with confidence. DFT often gives a metal weak moments that the real one lacks, so this one's may not be real."]}, "run_times": {"this_property": ["r²SCAN single point with electric field gradients, 2 runs (4 atoms, spin-polarised): 59 s (3,600 k-points) and 2.1 min (9,000 k-points) on 16 vCPUs (AMD EPYC).", "r²SCAN single point (4 atoms, 1,944 k-points, spin-polarised): 41 s on 16 vCPUs (AMD EPYC).", "Together these used 60 vCPU-minutes."]}}